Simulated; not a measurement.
{"formula": "LiAgH2F8", "space_group": "P-1", "property": "effective masses", "method": {"name": "r²SCAN+rVV10 without spin–orbit coupling or phonons, as the bare bands' conductivity masses, averaged over each edge's carriers at 300 K", "program": "The DFT code and BoltzTraP2 26.3.1"}, "notes": ["A carrier's mass is the harmonic mean over directions.", "The distance to the next band is the least at one k-point, among the states within 0.1 eV of the edge.", "Values are capped at 50 mₑ. A heavier mass is only rough, and the interpolation's noise can make it far too light.", "Coordinates of k are in the reciprocal axes of the conventional cell.", "The remaining notes are on the crystal's structure and ground state.", "In our tests on oxides and fluorides of Cu or Ag that is beyond divalent, the gap in r²SCAN+rVV10 was typically 45 to 65% narrower than HSE06's, which may itself be too wide."], "caution": "Some of these results are doubtful; see the notes after them.", "values": {"electron_mass_mₑ": 7.7, "electron_masses_by_direction_mₑ": {"at 2° from c": 4.0, "at 8° from b": 14, "at 8° from the normal to the bc plane": 16}, "electron_density_of_states_mass_mₑ": 16, "effective_density_of_conduction_states_at_300_K_per_cm3": 1.6e+21, "conduction_bottom_at": "near k = (0.27, −0.13, 0.5)", "distance_to_the_next_conduction_band_eV": 0.01, "hole_mass_mₑ": 7.9, "hole_masses_by_direction_mₑ": {"at 14° from the normal to the ac plane": 3.8, "at 14° from a": 8.8, "normal to the ab plane": "over 50"}, "hole_density_of_states_mass_mₑ": 10, "effective_density_of_valence_states_at_300_K_per_cm3": 8.5e+20, "valence_top_at": "zone-boundary point k = (0.5, 0.5, 0)", "distance_to_the_next_valence_band_eV": 0.14}, "structure": {"cell": {"a": 4.617, "b": 4.738, "c": 6.014, "alpha": 88.25, "beta": 88.53, "gamma": 88.62}, "sites": [["Li", "1a", 0, 0, 0], ["Ag", "1b", 0, 0, 0.5], ["H", "2i", 0.3154, 0.3605, 0.8125], ["F", "2i", 0.2, 0.8082, 0.7332], ["F", "2i", 0.2249, 0.8411, 0.2653], ["F", "2i", 0.2594, 0.3015, 0.5173], ["F", "2i", 0.277, 0.3061, 0.9621]], "relaxed_in": "r²SCAN+rVV10", "starting_structure": "a calculated one from the Alexandria database"}, "ground_state": {"method": "r²SCAN+rVV10", "program": "dft", "energy_above_hull_meV_per_atom": 28, "magnetic_order": "none"}, "notes_on_the_results": {"notes": ["Holes, whose edge lies at the zone-boundary point k = (0.5, 0.5, 0): 3.83 mₑ at 14° from the normal to the ac plane, 8.79 at 14° from a and 190 normal to the ab plane, with a harmonic mean of 7.89. Their density-of-states mass, with all bands and valleys, is 10.5 mₑ. At the edge's own wavevector, the next band lies 0.45 eV lower. Among the states within 0.1 eV of the edge, that vertical distance falls to about 0.14 eV.", "HSE06 puts the conduction bottom at zone-boundary point k = (0.5, 0, 0.5), so the electrons' masses may differ from these.", "The gap of these bands, 1.87 eV, is well under HSE06's with spin–orbit coupling, 3.47, so their edges may be other states than the real ones, or have other shapes."], "on_the_method": {"known_error": "We have no test on bands as narrow as its electrons' and holes', whose masses depend strongly on the functional, and whose real carriers often hop as small polarons."}}, "run_times": {"this_property": ["r²SCAN+rVV10 single point with band energies, 5 runs (12 atoms, 72 k-points): from 5 s (bands at 263 k-points) to 26 s (bands at 307 k-points) on 16 vCPUs (Intel Xeon), summing to 64 s.", "r²SCAN+rVV10 single point with band energies (12 atoms, 72 k-points, bands at 2 k-points): 9 s on 4 vCPUs (Intel Xeon).", "BoltzTraP2, band interpolation and Boltzmann transport (12 atoms, 7 bands, 732 irreducible k-points): 12 s on 4 vCPUs (AMD EPYC).", "Together these used 18 vCPU-minutes."]}}